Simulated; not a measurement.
{"formula": "AlP", "space_group": "F-43m", "property": "relaxed structure and ground state", "method": {"name": "revPBE+D3", "program": "dft", "in_general": "The crystal is relaxed with density functional theory in a plane-wave PAW code, using revPBE+D3, with spin. That is revPBE, a GGA functional, with the D3(BJ) correction for dispersion forces. DFT starts from a learned potential's guess (PET-MAD or PET-OMat) where that lies near the starting structure, and from the starting structure too where the guess goes far. A few collinear magnetic orders are tried wherever a moment survives, and the relaxation keeps the starting symmetry unless such an order lowers it. All this is at 0 K, for perfectly ordered crystals, without zero-point energy, spin–orbit coupling or a Hubbard U."}, "structure": {"cell": {"a": 5.423}, "sites": [["Al", "4a", 0, 0, 0], ["P", "4c", 0.25, 0.25, 0.25]], "relaxed_in": "revPBE+D3", "starting_structure": "a measured one from the Crystallography Open Database", "before_relaxation": {"space_group": "F-43m", "cell": {"a": 5.451}, "sites": [["Al", "4a", 0, 0, 0], ["P", "4c", 0.25, 0.25, 0.25]]}}, "values": {"volume_Å3_per_atom": 19.94, "density_g_per_cm3": 2.41, "formation_energy_eV_per_atom": -0.527, "band_gap_eV": 1.59, "least_direct_gap_eV": 3.59, "magnetic_order": "none"}, "measured": ["Measured at an unlisted temperature: a = 5.451 Å (Wyckoff, Crystal Structures, volume 1, 1963; COD 9008831). That cell is probably in the old kX units, and so may be 0.2% too short. The relaxed volume is 1.5% smaller."], "notes_on_the_results": {"notes": ["Relaxed AlP: space group F-43m, 2 atoms in the primitive cell, 19.94 Å³ per atom, 2.41 g/cm³", "Neighbours: Al has 4 P at 2.35 Å [AlP₄ tetrahedron]. P has 4 Al at 2.35 Å. The shortest Al–Al distance is 3.83 Å.", "Formation energy: −0.527 eV per atom, from fcc Al (space group Fm-3m) and black P (space group Cmce; measured enthalpies start from red P or else from white P, which lies higher).", "Magnetism: no moments survive from a start with parallel spins.", "Band gap (revPBE+D3): 1.59 eV, indirect, from Γ to X. The least direct gap is 3.59 eV, at Γ."]}, "run_times": {"this_calculation": ["The learned potential PET-MAD, first guess at the structure, which DFT may not use (2 atoms): 13 s on 4 vCPUs (AMD EPYC).", "revPBE+D3 single point, 2 runs (2 atoms): 1 s (6×6×6 k-mesh, spin-polarised) and 1 s (1,024 k-points) on 4 vCPUs (Intel Xeon).", "revPBE+D3 relaxation (2 atoms, 6×6×6 k-mesh, 4 steps): 1 s on 4 vCPUs (Intel Xeon).", "revPBE+D3 single point with band energies, 4 runs (2 atoms, 6×6×6 k-mesh): from 1 s (bands at 68 k-points) to 2 s (bands at 27 k-points) on 4 vCPUs (Intel Xeon), summing to 5 s.", "s-dftd3, D3 dispersion energies at several volumes (2 atoms): 1 s on 4 vCPUs (AMD EPYC).", "Together these used 88 vCPU-seconds."]}}